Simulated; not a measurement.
{"formula": "La8Mg", "space_group": "I4/mmm", "property": "electric field gradients and quadrupole couplings", "method": {"name": "r²SCAN", "program": "dft", "known_error": "In our tests on 74 crystals, 83 quadrupole couplings of various elements lay typically 10% from the measured ones, and within 25% four times in five, though small ones can be far off."}, "notes": ["The gradients are for atoms at rest. Vzz is the tensor's principal value of largest size. A coupling is the size of eQVzz/h, for the isotope's tabulated quadrupole moment Q (Stone, IAEA, INDC(NDS)-0833, 2021). A site's number counts its element's sites in the structure's order."], "caution": "Some of these results are doubtful; see the notes after them.", "values": {"sites": {"La1": {"Vzz_1e21_V_per_m2": -3.46, "asymmetry": 0.62, "Vzz_axis": "at right angles to c", "isotope": "139La", "quadrupole_coupling_size_MHz": 17.2, "highest_NQR_line_MHz": 3.54}, "La2": {"Vzz_1e21_V_per_m2": -4.85, "asymmetry": 0.07, "Vzz_axis": "at right angles to c (along its bonds to La and Mg)", "isotope": "139La", "quadrupole_coupling_size_MHz": 24.2, "highest_NQR_line_MHz": 5.17}, "Mg": {"Vzz_1e21_V_per_m2": 0.25, "asymmetry": 0.0, "isotope": "25Mg", "quadrupole_coupling_size_MHz": 1.19, "highest_NQR_line_MHz": 0.358}}}, "structure": {"cell": {"a": 11.113, "c": 5.178}, "sites": [["La", "8h", 0.3303, 0.3303, 0], ["La", "8i", 0.3213, 0, 0], ["Mg", "2a", 0, 0, 0]], "relaxed_in": "r²SCAN", "starting_structure": "a calculated one from the Alexandria database"}, "ground_state": {"method": "r²SCAN", "program": "dft", "energy_above_hull_meV_per_atom": 39, "magnetic_order": "none"}, "notes_on_the_results": {"notes": ["At Mg, a coarser mesh of k-points may change the gradient by up to a quarter, or by 0.04 × 10²¹ V/m² where it is small.", "The remaining notes are on the crystal's structure and ground state.", "Another structure of this formula, one from Alexandria in space group I4/mmm too but with its atoms arranged differently, lies 14 meV per atom below the crystal."]}, "run_times": {"this_property": ["r²SCAN single point with electric field gradients, 2 runs (9 atoms): 13 s (648 k-points) and 15 s (1,296 k-points) on 16 vCPUs (AMD EPYC)."]}}